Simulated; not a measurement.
{"reaction": "Pb(OH)4 → Pb(OH)3 + OH", "what": "Loss of OH from tetrahydroxolead as a radical, in the gas", "ligands": {"OH": "hydroxo"}, "about": "Each species is calculated as one uncharged molecule in vacuum, in its lowest form found, whatever its form in a real solid, liquid or vapour. Molecules are chosen to fill series, and some have never been made.", "series": ["Loss of OH from M(OH)4 as a radical, in the gas", "Loss of X from PbX4 as a radical, in the gas", "Loss of OH from Pb(OH)ₙ as a radical, in the gas"], "method": {"program": "The DFT code, in Gaussian basis sets, with all electrons and scalar relativity (X2C).", "structures": "Shapes, conformers and spins were searched with the learned potential OrbMol-v2. The lowest few of each spin were then relaxed in PBE0-D3(BJ), which also gave the harmonic vibrations. That used x2c-TZVPPall on C and H, and the energies' basis on other atoms.", "energies": "Single points on those structures, each with a search for lower electronic states, in x2c-TZVPPall (quadruple zeta from K on) with added diffuse functions, and with no counterpoise correction. Open shells are unrestricted, and so is a singlet where that lowers it. Each species has the spin that is lowest in ωB97M-V, which is the main method. ωB97M(2) is a double hybrid.", "CCSD(T)": "On restricted Hartree–Fock orbitals, in x2c-TZVPPall, plus MP2's change on going to x2c-QZVPPall with added diffuse functions. Hf to Hg instead have cc-pwCVTZ-PP and cc-pwCVQZ-PP, with core potentials. The valence is correlated, with any shells just under it, and the rest is frozen. It isn't extrapolated to a complete basis.", "thermal_terms": "An ideal gas at 1 bar, of rigid rotors with PBE0-D3(BJ)'s unscaled harmonic vibrations. The entropy of modes under about 100 cm⁻¹ is damped by Grimme's formula. Only one conformer counts, so entropies and free energies of floppy molecules are rough. All the methods share these terms, and the spin–orbit shift.", "charges_and_bond_orders": "Intrinsic charges and spin populations come from the DFT code's own form of intrinsic atomic orbitals, and bond orders are Wiberg–Mayer indices in similar orbitals.", "spin_orbit_coupling": "Its shift is that of self-consistent two-component PBE0, in a triple-zeta basis with spin–orbit core potentials on heavy atoms. A light degenerate radical has its first-order lowering instead, and a free F, Cl or Br atom has its hydride's shift plus that lowering (an atom's from the DFT code's built-in PBE atom)."}, "check_against_measurements": "This reaction counts as unchecked, as the check had too few cases like it. On 36 measured main-group bond enthalpies (nearly all to H, halogens or alkyls, and none of them to Ga or In), ωB97M-V is off by a mean of 10 kJ/mol (3.1%), and passes the marks that were set beforehand.", "check_of_the_search": "Of 139 random reactions that were searched again, with 2.5 times the effort and other random starts, 0 of 263 species and 2 of 32 saddles came out over 4 kJ/mol lower. The largest fall in a barrier was 41 kJ/mol (13%). The reaction enthalpies moved by a mean of 0.1 kJ/mol (0.04%). That leaves out 1 whose repeat hadn't ended.", "products_less_reactants": {"enthalpy_at_298_K_kJ_per_mol": {"ωB97M-V": 246.2, "PBE0-D3(BJ)": 228.8, "r²SCAN-D4": 222.3, "ωB97M(2)": 257.1, "CCSD(T)": 253.0}, "agreement": "The 5 values agree on its sign. They span 35 kJ/mol, or 14% of ωB97M-V's.", "its_parts_kJ_per_mol": {"ωB97M-V electronic energy": 258.9, "spin–orbit shift": -1.3, "PBE0-D3(BJ) zero-point energy": -15.6, "heating to 298 K": 4.3}, "PBE0-D3(BJ)_entropy_at_298_K_J_per_mol_K": 155, "ωB97M-V_Gibbs_energy_at_1_bar_kJ_per_mol": {"298 K": 200, "500 K": 169, "700 K": 138}, "D3(BJ)_dispersion's_part_of_PBE0's_value_kJ_per_mol": 3.5}, "the_broken_bond_in_PBE0-D3(BJ)": {"ligand": "OH", "distances_Å": {"Pb–O": 2.046}, "bond_order": 0.74, "relaxed_force_constant_N_per_m": 278, "ligand's_intrinsic_charge_e": -0.43, "ligand's_Bader_charge_e": -0.52, "electronic_energy_to_part_the_unrelaxed_fragments_kJ_per_mol": 257, "their_relaxation_afterwards_kJ_per_mol": {"the rest": -18, "the ligand": 0}}, "ceilings_on_the_rate": {"method": "A rough ceiling, as no path was searched: the equilibrium constant, times the rate at which the two products would rejoin if every collision of hard spheres 5 Å across did so, and at most kT/h. A barrier to rejoining, a change of spin or the need to line up makes the real rate lower, perhaps by powers of ten. It's the forward rate alone, in the high-pressure limit, so a small molecule at a reactor's pressure can be far slower, and a surface far faster. The rates aren't checked against measurements, and an error of 10 kJ/mol changes one 8-fold at 300 °C. The methods share their entropies, whose error can be tenfold too, and isn't in the spread.", "200 °C": {"log10_of_the_rate_per_s": {"ωB97M-V": -9.1, "PBE0-D3(BJ)": -7.2, "r²SCAN-D4": -6.5, "ωB97M(2)": -10.3, "CCSD(T)": -9.8}, "spread_across_methods_in_powers_of_ten": 3.8, "in_ωB97M-V": {"set_by": "the products' parting", "ΔH_kJ_per_mol": 246, "log10_of_the_prefactor_of_exp(−ΔH/RT)_per_s": 18.1}}, "300 °C": {"log10_of_the_rate_per_s": {"ωB97M-V": -4.4, "PBE0-D3(BJ)": -2.8, "r²SCAN-D4": -2.2, "ωB97M(2)": -5.4, "CCSD(T)": -5.0}, "spread_across_methods_in_powers_of_ten": 3.2, "in_ωB97M-V": {"set_by": "the products' parting", "ΔH_kJ_per_mol": 246, "log10_of_the_prefactor_of_exp(−ΔH/RT)_per_s": 18.0}}, "400 °C": {"log10_of_the_rate_per_s": {"ωB97M-V": -1.1, "PBE0-D3(BJ)": 0.3, "r²SCAN-D4": 0.8, "ωB97M(2)": -1.9, "CCSD(T)": -1.6}, "spread_across_methods_in_powers_of_ten": 2.7, "in_ωB97M-V": {"set_by": "the products' parting", "ΔH_kJ_per_mol": 245, "log10_of_the_prefactor_of_exp(−ΔH/RT)_per_s": 17.9}}}, "species": [{"species": "Pb(OH)4", "name": "tetrahydroxolead", "formula": "H4O4Pb", "spin": "singlet", "starts_relaxed": {"by the learned potential": 32, "by DFT, until clearly higher": 1}, "in_PBE0-D3(BJ)": {"bonds_to_the_centre": [{"ligand": "OH", "count": 4, "distances_Å": {"Pb–O": 2.046}, "bond_order": 0.74, "relaxed_force_constant_N_per_m": 278, "ligand's_intrinsic_charge_e": -0.43}], "angles_degrees": {"O–Pb–O": [106, 117]}, "centre's_charge_e": {"intrinsic": 1.72, "Bader": 2.09}, "dipole_moment_D": 0.01, "highest_filled_level_eV": -8.97, "orbital_gap_eV": 5.71, "zero_point_energy_kJ_per_mol": 135.9, "entropy_at_298_K_J_per_mol_K": 398, "strongest_harmonic_infrared_bands_[cm⁻¹,km/mol]": [[228, 183], [560, 94], [570, 180], [920, 228], [3863, 335]], "atoms_Å": "Pb 0.000 0.000 0.000; O -1.269 0.305 1.575; H -1.469 -0.545 1.979; O -0.851 -0.067 -1.860; H -0.742 0.792 -2.279; O 1.275 1.600 -0.020; H 1.261 2.017 0.847; O 0.845 -1.839 0.303; H 0.960 -2.269 -0.549"}}, {"species": "Pb(OH)3", "name": "trihydroxolead", "formula": "H3O3Pb", "spin": "doublet", "⟨S²⟩_in_ωB97M-V": 0.766, "starts_relaxed": {"by the learned potential": 32, "by DFT, until clearly higher": 5}, "in_PBE0-D3(BJ)": {"bonds_to_the_centre": [{"ligand": "OH", "count": 3, "distances_Å": {"Pb–O": 2.096}, "bond_order": 0.76, "relaxed_force_constant_N_per_m": 187, "ligand's_intrinsic_charge_e": -0.42}], "angles_degrees": {"O–Pb–O": [106]}, "centre's_charge_e": {"intrinsic": 1.26, "Bader": 1.56}, "centre's_intrinsic_spin_population": 0.33, "dipole_moment_D": 2.07, "highest_filled_level_eV": -7.47, "orbital_gap_eV": 2.76, "zero_point_energy_kJ_per_mol": 97.7, "entropy_at_298_K_J_per_mol_K": 369, "strongest_harmonic_infrared_bands_[cm⁻¹,km/mol]": [[174, 200], [215, 41], [485, 139], [818, 126], [3854, 281]], "atoms_Å": "Pb 0.000 0.000 0.000; O 0.622 -1.011 1.728; H 0.112 -0.713 2.488; O 1.703 0.151 -1.212; H 2.238 -0.645 -1.133; O -0.434 1.958 0.610; H -0.242 2.576 -0.103"}}, {"species": "OH", "name": "hydroxyl radical", "formula": "HO", "smiles": "[OH]", "spin": "doublet", "⟨S²⟩_in_ωB97M-V": 0.753}], "run_times": ["search over shapes, conformers and spins, with the learned potential OrbMol-v2, 3 runs (2 to 9 atoms): 14 to 90 s each on 4 vCPUs (AMD EPYC, Intel Xeon).", "PBE0-D3(BJ) relaxations and vibrations, in the DFT code, 3 runs (2 to 9 atoms): 5 to 841 s each on 4 vCPUs (AMD EPYC).", "single points in four functionals, with PBE0's charges and bond orders, in the DFT code, 3 runs (2 to 9 atoms): 8 to 113 s each on 4 vCPUs (AMD EPYC).", "PBE0 single points without and with spin–orbit coupling, in the DFT code, 3 runs (2 to 9 atoms): 4 to 44 s each on 4 vCPUs (AMD EPYC).", "CCSD(T) in a triple-zeta basis, and MP2 in a quadruple-zeta one, in the DFT code (9 atoms): 41 s on 16 vCPUs (AMD EPYC).", "CCSD(T) in a triple-zeta basis, and MP2 in a quadruple-zeta one, in the DFT code (7 atoms): 163 s on 8 vCPUs (AMD EPYC).", "CCSD(T) in a triple-zeta basis, and MP2 in a quadruple-zeta one, in the DFT code (2 atoms): 3 s on 4 vCPUs (AMD EPYC).", "PBE0-D3(BJ) single points of the two unrelaxed fragments, in the DFT code (7 atoms): 9 s on 4 vCPUs (AMD EPYC)."]}